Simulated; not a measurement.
{"formula": "BiAuS2", "space_group": "P1", "property": "refractive index and optical absorption", "method": {"name": "r²SCAN+rVV10 by independent particles, moved to HSE06's gap, without excitons, local fields, phonons or spin–orbit coupling", "program": "dft", "known_error": "In our tests on 54 crystals with direct gaps over 1.2 eV, it missed the refractive index measured below the gap by 3% on average, while Abbe numbers were about a quarter too high, and absorption near the edge was often only half the measured."}, "notes": ["If p, d or f levels of Bi and Au form a band edge, spin–orbit coupling mixes them, which can brighten a weak or forbidden transition, though not one that parity forbids, and can shrink the spread between polarisations.", "The onsets share the error of HSE06's gap. In our tests on 56 compounds of Tl, Pb or Bi, HSE06 without spin–orbit coupling missed the measured gap by 0.5 eV on average, and was usually too wide.", "Coordinates of k are in the reciprocal axes of the conventional cell.", "The remaining notes are on the crystal's structure and ground state.", "Without spin–orbit coupling, the gap in r²SCAN+rVV10 of a compound of Pb, Bi or Po can be far wider than the real one, as it is in PbTe and Bi₂Te₃.", "With spin–orbit coupling a gap in r²SCAN+rVV10 is usually too narrow, so it needn't be nearer the real one than the gap without."], "caution": "Some of these results are doubtful; see the notes after them.", "values": {"refractive_index_at_long_wavelengths": 3.11, "electronic_permittivity": 9.66, "refractive_index_at_589_nm": 3.81, "refractive_index_at_589_nm_by_polarisation": {"at 45° from c": 3.72, "at 39° from a": 3.77, "at 49° from c": 3.93}, "birefringence_at_long_wavelengths": 0.122, "birefringence_at_589_nm": 0.203, "abbe_number": null, "onset_of_direct_absorption_at_1_per_μm_eV": 1.93, "onset_above_band_gap_eV": 0.49, "onset_of_direct_absorption_at_10_per_μm_eV": 2.29, "direct_absorption_at_589_nm_per_μm": 3.2, "efficiency_of_an_ideal_solar_cell_0.5_μm_thick_by_direct_absorption_percent": 16.5}, "structure": {"cell": {"a": 3.979, "b": 7.441, "c": 8.081, "alpha": 68.13, "beta": 76.21, "gamma": 81.8}, "sites": [["Bi", "1a", 0, 0, 0], ["Bi", "1a", 0.1953, 0.2134, 0.5029], ["Au", "1a", 0.355, 0.5788, 0.7405], ["Au", "1a", 0.6776, 0.5006, 0.1768], ["S", "1a", 0.0301, 0.8614, 0.727], ["S", "1a", 0.464, 0.7897, 0.208], ["S", "1a", 0.5652, 0.2731, 0.7488], ["S", "1a", 0.8242, 0.1712, 0.2737]], "relaxed_in": "r²SCAN+rVV10", "starting_structure": "a calculated one from the Alexandria database"}, "ground_state": {"method": "r²SCAN+rVV10", "program": "dft", "energy_above_hull_meV_per_atom": 118, "magnetic_order": "none"}, "notes_on_the_results": {"notes": ["Every transition is moved up by 0.39 eV, which makes the least direct gap 1.92 eV, as in HSE06. The band gap in HSE06 is 1.44 eV, and without phonons nothing is absorbed between the two.", "The transition across r²SCAN+rVV10's least direct gap, at a point near k = (0, −0.29, 0.27), is weak: its Kane energy 2|p|²/m is 0.83 eV, as a mean over polarisations. The first transition at that point whose mean Kane energy is 1 eV or more lies 0.81 eV higher.", "Some polarisation reaches 1 per μm at 1.92 eV, and at 2.05 eV all of them do, a spread of 0.14 eV. The first polarisation lies nearly perpendicular to the ab plane and the last at 7° from b, 86° apart.", "Up to 9 eV, the mean ε₂, smoothed by 0.1 eV, has a peak of 15 at 3.8 eV.", "Light of 589 nm lies above the direct gap, so the index there is the real part of a complex one, which we haven't tested and which can change fast with the wavelength. The mean index rises by 0.3966 from 656 to 486 nm, for an Abbe number of 7.1, which doesn't count, since the crystal absorbs at or near those wavelengths.", "Sunlight (AM1.5G) offers 31.1 mA/cm² above the band gap of 1.44 eV, of which a film 500 nm thick on a mirror, with no reflection at its front, absorbs 15.9 by direct transitions. With only the radiative loss of a perfect absorber with that gap, a film's efficiency would be 16.5%. With so indirect a gap a real film also absorbs with a phonon's help, as silicon does, and could be far more efficient.", "Spin–orbit coupling, which is left out, narrows the least direct gap by 0.59 eV, and may move the onsets by as much. The absorption at 589 nm could then be much stronger. A solar cell's efficiency could be far from this one.", "The remaining notes are on the crystal's structure and ground state.", "Another structure of this formula, one built by analogy with a form of AgBiS₂, in space group P3_221, lies 63 meV per atom below the crystal."]}, "run_times": {"this_property": ["HSE06 single point with band energies (8 atoms, 72 k-points, bands at 9 k-points): 42 s on 16 vCPUs (Intel Xeon).", "r²SCAN+rVV10 single point with independent-particle optics (8 atoms, 84 k-points, 86 bands, k·p interpolation between the k-points): 3.7 min on 4 vCPUs (Intel Xeon).", "r²SCAN+rVV10 single point with independent-particle optics (8 atoms, 84 k-points, 1 k-point for the optics, 15 empty bands): 2.5 min on 4 vCPUs (Intel Xeon).", "Together these used 36 vCPU-minutes."]}}